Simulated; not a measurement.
{"material": "amorphous SiO₂/largely crystalline HfO₂ with an oxide layer of 50% Nd and 50% U, at 3.6×10¹⁴ cations/cm²", "family": "thinner and thicker dipole layers between amorphous silica and largely crystalline hafnia", "design": {"dopant": "U", "codopant": "Nd", "share": 50, "cations": 4}, "added_cations_1e14_per_cm2": {"Nd": 1.81, "U": 1.81}, "method": "Learned potentials made this structure. NEP89 quenched the two films, and PET-MAD relaxed them, and then, with every mass set to 25 u, melted the middle of the stack at 5000 K, held it at 3200 K for 4.5 ps, cooled it to 1400 K in 9 ps and then to 100 K, and relaxed it. r²SCAN in our DFT code at 500 eV (PAW, Γ point, dipole correction) then relaxed it for up to 12 steps, towards 0.12 eV/Å. Atoms tagged 0 stayed where the potentials put them, and those tagged 2 moved as one body. The undoped stacks' and crystalline oxides' values were calculated beforehand in our DFT code, with the same PAW files. A threshold shift is the vacuum step of a blank, which is the same stack with a layer of HfO₂, less this stack's. The learned potential is poor for open 4f shells, so it melted La in place of Nd, and only the DFT relaxation tells the two apart. There Nd is trivalent, with its 4f electrons held in the core, so their levels are left out of the gap. The blank's layer has as many cations as this one. What HSE06 adds to the blank is taken from a blank with eight. No cell was tested for whether bonds still join the silica to the hafnia.", "check_against_measurements": "At this dose the method failed its check. With La, Al and Y, mean shifts from the blank were 0.165 V off, where predicting no shift gives 0.166, though the three came out in the measured order. From the stack with no layer, which wasn't the check's zero, they were 0.05 V off. The measured values were interpolated or scaled from other doses, and the other elements and quantities are unchecked at this one. No measured shift was compared for Nd. No measured shift was compared for U.", "limits": "There is no silicon channel, gate metal or fixed charge, and the layer was put at the interface by hand. The potentials have no explicit long-range electrostatics. PET-MAD's energies favour large dipoles more than r²SCAN's do, so it probably exaggerates differences between layers. The slab's free faces can set its gap. The melt's height is fixed by an assumed volume for each oxide, which the added thickness mostly repeats.", "note": "This is one small glass. Its step scatters from glass to glass by 0.6 to 1.2 V, depending on the layer, so only the mean of many is a prediction. A state's shares are as our DFT code divides it among the atoms, and another division would give other shares.", "caution": "Some of these results are doubtful; see the notes after them.", "zero_of_the_shifts": "The blank only adds HfO₂ to HfO₂, which should shift nothing, yet its vacuum step lies 0.21 ± 0.05 V from that of the stack with no layer, for an unknown cause. So the zero of these shifts is unsure by about that much, and those from the blank were mostly more negative than the measured ones.", "threshold_shift_of_all_cells_V": {"mean": -0.228, "standard_error": 0.063, "cells": 125, "mean_from_the_stack_with_no_layer": -0.016}, "r2SCAN": {"vacuum_step_hafnia_less_silica_eV": -0.749, "slab_gap_eV": 1.401, "highest_filled_state_shares": {"O": 0.95, "Si": 0.0, "Hf": 0.05, "U": 0.0, "Nd": 0.0}, "lowest_empty_state_shares": {"O": 0.09, "Si": 0.0, "Hf": 0.0, "U": 0.9, "Nd": 0.0}, "threshold_shift_V": -0.761, "largest_force_left_eV_per_angstrom": 0.08, "dopants": {"Nd": {"effective_coordination_number": 4.14, "oxygen_bond_angstrom": 2.324, "share_of_its_oxygens_on_Si": 0.62, "share_of_its_oxygens_on_Hf": 0.38}, "U": {"effective_coordination_number": 3.81, "oxygen_bond_angstrom": 1.986, "share_of_its_oxygens_on_Si": 0.25, "share_of_its_oxygens_on_Hf": 0.5}}, "Si_O_Si_bridges": 41, "oxygens_on_one_Si": 14, "O_O_bonds": 0}, "structure_from_the_learned_potentials": {"cell_angstrom": [10.5, 10.5, 29.0], "elements": "O O O O O O Si O Si Si Si O O O O O Si Si Si O O O O O O Si Si Si O O O Si O O O O Si O O O O Si O O O O Si Si O O Si Si O O Si O O O O O Si Si Si Si O O O Si O O O Si O O Hf O O Hf O Hf O O O Hf O Hf O O O O Hf O Hf Hf Hf Hf O O O O O O Hf O O O Hf O Hf O O O O Hf O O Hf Hf O O O Hf O O Hf O Hf O O O Hf Hf O O O Hf Hf O O O O Hf O O O O O O O O U Nd O O Nd O U", "tags": "1011100110110100010100100110001000010111100100001000111100111110010101012111221222212211122121112112112221111211222212122112211221112212211122211111111111111", "positions_angstrom": [[8.05, 2.671, 10.095], [5.072, 6.774, 6.765], [5.837, 6.031, 10.207], [9.959, 3.018, 11.965], [1.975, 8.582, 11.819], [7.881, 7.636, 6.427], [1.552, 8.604, 6.77], [4.27, 0.503, 10.448], [4.301, 5.51, 10.037], [4.148, 9.952, 6.602], [10.217, 0.412, 14.342], [3.54, 6.811, 10.646], [2.979, 3.093, 6.672], [5.815, 0.578, 12.394], [3.766, 5.393, 8.494], [9.77, 1.144, 8.859], [4.413, 2.364, 6.903], [7.781, 8.867, 14.653], [8.202, 1.289, 9.263], [4.202, 4.115, 10.794], [1.189, 4.68, 8.254], [5.832, 3.13, 6.595], [6.031, 3.435, 18.768], [2.469, 7.542, 7.634], [9.342, 5.638, 5.706], [2.101, 7.048, 11.277], [5.774, 10.385, 10.931], [9.357, 4.074, 6.153], [6.7, 7.83, 8.619], [0.802, 9.751, 7.633], [9.824, 8.561, 11.978], [0.252, 5.694, 9.115], [4.373, 0.968, 6.055], [9.897, 6.681, 8.114], [2.63, 5.498, 6.171], [7.983, 7.19, 10.863], [3.447, 0.871, 9.056], [4.468, 1.559, 16.099], [0.594, 10.078, 10.322], [7.83, 4.236, 12.032], [7.604, 8.013, 13.272], [7.42, 2.819, 6.875], [1.883, 1.278, 8.873], [5.778, 8.75, 10.889], [0.444, 3.66, 6.065], [4.423, 2.023, 8.492], [1.805, 4.212, 6.797], [0.62, 0.262, 8.873], [3.131, 2.017, 13.995], [3.784, 10.035, 8.195], [9.432, 7.019, 6.574], [6.34, 7.835, 7.041], [4.92, 4.22, 13.913], [1.0, 6.678, 10.149], [6.552, 7.484, 10.18], [5.291, 4.106, 16.363], [8.34, 2.939, 5.467], [7.462, 1.465, 7.808], [6.38, 9.396, 15.19], [6.753, 1.045, 18.717], [6.114, 4.415, 15.01], [8.735, 7.412, 12.274], [8.239, 6.248, 15.953], [3.541, 6.37, 7.22], [8.438, 3.956, 7.551], [7.169, 0.284, 10.066], [2.795, 9.296, 5.897], [8.96, 3.744, 10.933], [5.598, 9.187, 6.477], [0.606, 0.092, 13.004], [0.24, 7.899, 6.03], [0.615, 9.479, 11.814], [7.759, 3.105, 21.515], [2.769, 5.095, 15.447], [4.722, 4.999, 18.203], [3.451, 3.25, 17.793], [7.758, 10.106, 21.515], [3.92, 1.351, 22.012], [0.886, 4.534, 19.041], [1.255, 6.6, 23.107], [7.803, 1.353, 23.472], [10.287, 6.602, 21.713], [10.286, 3.102, 21.715], [7.888, 2.972, 19.357], [2.55, 4.851, 23.483], [1.255, 3.1, 23.108], [0.745, 4.209, 14.013], [1.004, 3.201, 16.546], [9.024, 1.379, 19.935], [7.802, 4.853, 23.47], [6.51, 3.1, 23.102], [3.786, 8.474, 19.884], [9.172, 4.851, 22.0], [4.961, 1.655, 18.092], [10.494, 1.459, 17.307], [8.15, 10.102, 19.197], [0.109, 1.351, 23.528], [9.182, 3.027, 17.73], [9.507, 6.139, 12.943], [5.363, 1.35, 23.533], [7.27, 3.411, 14.49], [4.248, 10.161, 18.023], [1.256, 10.1, 23.108], [0.108, 4.852, 23.529], [2.509, 6.604, 21.526], [6.897, 8.598, 18.519], [2.274, 3.235, 19.465], [1.346, 1.399, 18.789], [9.156, 3.67, 13.706], [10.285, 10.1, 21.716], [8.545, 6.0, 17.539], [3.749, 1.475, 19.813], [5.033, 10.101, 21.72], [6.509, 6.6, 23.101], [2.55, 1.354, 23.484], [5.362, 8.35, 23.533], [4.941, 8.183, 18.31], [9.173, 1.351, 22.0], [8.892, 10.003, 14.374], [2.508, 3.105, 21.524], [7.76, 6.605, 21.515], [7.875, 6.728, 19.388], [5.957, 6.343, 19.091], [2.55, 8.353, 23.482], [3.922, 8.35, 22.01], [9.738, 1.936, 14.57], [10.44, 4.732, 17.373], [5.362, 4.85, 23.533], [7.802, 8.352, 23.469], [8.637, 4.844, 19.842], [2.667, 10.158, 19.373], [1.33, 8.614, 16.338], [0.108, 8.35, 23.53], [5.033, 3.101, 21.72], [3.061, 8.888, 15.646], [6.51, 10.1, 23.102], [9.173, 8.351, 21.999], [9.315, 5.136, 15.369], [9.25, 10.474, 17.641], [9.032, 8.32, 19.882], [5.034, 6.6, 21.718], [3.92, 4.85, 22.011], [2.508, 10.107, 21.526], [4.081, 6.708, 17.393], [0.635, 0.103, 15.705], [1.965, 6.078, 12.548], [6.79, 5.878, 15.346], [3.671, 4.694, 19.877], [0.766, 7.949, 14.369], [9.707, 4.8, 9.982], [0.846, 6.065, 14.284], [5.722, 3.072, 12.018], [8.537, 7.802, 15.675], [1.453, 9.197, 18.201], [4.439, 10.296, 14.506], [0.763, 6.529, 16.565], [3.213, 3.281, 15.388]]}, "structure_after_r2SCAN": {"cell_angstrom": [10.5, 10.5, 29.0], "elements": "O O O O O O Si O Si Si Si O O O O O Si Si Si O O O O O O Si Si Si O O O Si O O O O Si O O O O Si O O O O Si Si O O Si Si O O Si O O O O O Si Si Si Si O O O Si O O O Si O O Hf O O Hf O Hf O O O Hf O Hf O O O O Hf O Hf Hf Hf Hf O O O O O O Hf O O O Hf O Hf O O O O Hf O O Hf Hf O O O Hf O O Hf O Hf O O O Hf Hf O O O Hf Hf O O O O Hf O O O O O O O O U Nd O O Nd O U", "tags": "1011100110110100010100100110001000010111100100001000111100111110010101012111221222212211122121112112112221111211222212122112211221112212211122211111111111111", "positions_angstrom": [[8.038, 2.674, 10.101], [5.072, 6.774, 6.765], [5.908, 6.001, 10.172], [9.996, 2.934, 11.925], [2.05, 8.563, 11.737], [7.881, 7.636, 6.427], [1.552, 8.604, 6.77], [4.295, 0.485, 10.434], [4.372, 5.48, 10.014], [4.148, 9.952, 6.602], [10.382, 0.339, 14.35], [3.622, 6.784, 10.629], [2.979, 3.093, 6.672], [5.839, 0.575, 12.389], [3.766, 5.393, 8.494], [9.77, 1.144, 8.859], [4.413, 2.364, 6.903], [7.946, 8.814, 14.669], [8.202, 1.289, 9.263], [4.306, 4.073, 10.751], [1.189, 4.68, 8.254], [5.832, 3.13, 6.595], [6.268, 3.434, 18.702], [2.469, 7.542, 7.634], [9.342, 5.638, 5.706], [2.173, 7.025, 11.229], [5.785, 10.362, 10.927], [9.357, 4.074, 6.153], [6.7, 7.83, 8.619], [0.802, 9.751, 7.633], [9.906, 8.528, 11.957], [0.252, 5.694, 9.115], [4.373, 0.968, 6.055], [9.897, 6.681, 8.114], [2.63, 5.498, 6.171], [8.038, 7.176, 10.862], [3.447, 0.871, 9.056], [4.717, 1.576, 16.099], [0.606, 10.066, 10.308], [7.891, 4.189, 12.082], [7.718, 7.985, 13.284], [7.42, 2.819, 6.875], [1.883, 1.278, 8.873], [5.826, 8.73, 10.902], [0.444, 3.66, 6.065], [4.423, 2.023, 8.492], [1.805, 4.212, 6.797], [0.62, 0.262, 8.873], [3.236, 1.892, 14.083], [3.784, 10.035, 8.195], [9.432, 7.019, 6.574], [6.34, 7.835, 7.041], [5.141, 4.08, 13.875], [1.049, 6.656, 10.126], [6.603, 7.464, 10.182], [5.429, 4.138, 16.327], [8.34, 2.939, 5.467], [7.462, 1.465, 7.808], [6.57, 9.351, 15.255], [6.96, 1.034, 18.784], [6.312, 4.34, 14.989], [8.826, 7.377, 12.263], [8.428, 6.183, 15.93], [3.541, 6.37, 7.22], [8.438, 3.956, 7.551], [7.173, 0.286, 10.067], [2.795, 9.296, 5.897], [8.992, 3.721, 10.945], [5.598, 9.187, 6.477], [0.721, 0.047, 12.98], [0.24, 7.899, 6.03], [0.689, 9.446, 11.785], [7.964, 3.096, 21.514], [2.956, 5.031, 15.331], [4.929, 5.002, 18.213], [3.666, 3.225, 17.783], [7.964, 10.098, 21.514], [4.125, 1.343, 22.011], [1.114, 4.507, 19.032], [1.46, 6.592, 23.106], [8.008, 1.345, 23.471], [10.492, 6.594, 21.712], [10.491, 3.094, 21.714], [8.104, 2.956, 19.365], [2.755, 4.842, 23.482], [1.46, 3.092, 23.107], [0.876, 4.145, 13.942], [1.217, 3.177, 16.526], [9.25, 1.369, 19.932], [8.007, 4.844, 23.469], [6.715, 3.091, 23.101], [4.021, 8.478, 19.876], [9.378, 4.843, 21.998], [5.191, 1.642, 18.13], [10.704, 1.414, 17.295], [8.369, 10.081, 19.217], [0.314, 1.342, 23.527], [9.408, 2.986, 17.731], [9.627, 6.115, 12.92], [5.568, 1.341, 23.532], [7.477, 3.298, 14.592], [4.456, 10.16, 18.007], [1.461, 10.091, 23.107], [0.313, 4.844, 23.528], [2.714, 6.596, 21.525], [7.112, 8.585, 18.536], [2.49, 3.203, 19.473], [1.576, 1.368, 18.758], [9.303, 3.562, 13.719], [10.49, 10.092, 21.715], [8.722, 5.951, 17.518], [3.967, 1.466, 19.812], [5.238, 10.092, 21.719], [6.714, 6.591, 23.1], [2.755, 1.346, 23.483], [5.567, 8.341, 23.532], [5.156, 8.179, 18.294], [9.378, 1.343, 21.999], [9.041, 9.96, 14.374], [2.713, 3.097, 21.524], [7.965, 6.596, 21.514], [8.078, 6.717, 19.389], [6.155, 6.34, 19.091], [2.755, 8.345, 23.48], [4.127, 8.342, 22.009], [9.934, 1.87, 14.595], [10.63, 4.676, 17.397], [5.567, 4.842, 23.532], [8.007, 8.344, 23.468], [8.866, 4.83, 19.821], [2.881, 10.138, 19.359], [1.583, 8.564, 16.301], [0.313, 8.341, 23.529], [5.238, 3.092, 21.719], [3.282, 8.908, 15.578], [6.715, 10.091, 23.101], [9.378, 8.342, 21.998], [9.509, 5.069, 15.353], [9.449, 10.456, 17.645], [9.248, 8.3, 19.88], [5.239, 6.591, 21.717], [4.125, 4.842, 22.01], [2.713, 10.098, 21.524], [4.266, 6.705, 17.396], [0.81, 0.009, 15.691], [2.06, 6.06, 12.511], [6.998, 5.808, 15.278], [3.88, 4.663, 19.868], [0.96, 7.882, 14.338], [9.722, 4.792, 9.997], [0.978, 5.998, 14.262], [5.84, 3.038, 11.947], [8.727, 7.736, 15.651], [1.71, 9.159, 18.154], [4.692, 10.335, 14.562], [0.982, 6.463, 16.496], [3.421, 3.222, 15.411]]}, "notes_on_the_results": {"known_limit": "Where our DFT code holds a lanthanide's 4f shell in the core, it uses pslibrary's PAW files with an added f projector. That projector was set by agreement with VASP, so a repeat in VASP isn't wholly independent. "}, "run_times": ["melt and quench of 2 cells with the learned potential PET-MAD, 64 runs (157 atoms): 1,991 to 5,179 s each on 4 vCPUs (AMD EPYC, Intel Xeon).", "r²SCAN relaxation in our DFT code, 126 runs (157 atoms): 367 to 2,082 s each on 16 vCPUs (AMD EPYC, Intel Xeon).", "HSE06 single point in our DFT code, 4 runs (157 atoms): 545 to 947 s each on 16 vCPUs (AMD EPYC)."]}